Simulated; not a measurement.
{"formula": "BaAl2O4", "space_group": "Ama2", "property": "infrared spectrum", "method": {"name": "r²SCAN, from the harmonic vibrations at Γ and the Born charges", "program": "dft", "known_error": "In our tests of r²SCAN on 200 measured infrared and Raman lines of 41 crystals, half of the frequencies were within 1.6% and nine in ten within 7%, soft ones worst, but no intensity was compared with a measurement."}, "notes": ["By symmetry, the optical modes are 9A2, seen in Raman spectra alone; and 10A1 + 9B1 + 11B2, seen in both Raman and infrared spectra.", "Only a few kinds of bond are examined in naming a mode's motion, so it may also stretch others.", "The lines are at their harmonic, transverse frequencies. Stability away from Γ wasn't calculated. Intensities are areas, averaged over directions and for a mole of the formula as it's written. A relative one has the largest as 100, and is null where symmetry forbids the line. Brackets give the direction of the field that is absorbed. Only the main shares of the kinetic energy are given.", "The remaining notes are on the crystal's structure and ground state.", "The gap in r²SCAN is typically 20 to 30% too narrow, by our tests."], "values": {"infrared_active_lines": 30, "strongest_line_cm-1": 824, "its_intensity_km_per_mol": 653, "total_intensity_km_per_mol": 4257, "highest_polar_longitudinal_frequency_cm-1": 958, "lines": [{"frequency_cm-1": 35, "symmetry": "B2 (∥ b)", "relative_intensity": 0, "raman_active": true, "kinetic_energy": "O 99%"}, {"frequency_cm-1": 72, "symmetry": "B1 (∥ a)", "relative_intensity": 4, "raman_active": true, "kinetic_energy": "O 67%, Al 26%"}, {"frequency_cm-1": 83, "symmetry": "B2 (∥ b)", "relative_intensity": 0, "raman_active": true, "kinetic_energy": "Ba 99%"}, {"frequency_cm-1": 93, "symmetry": "A1 (∥ c)", "relative_intensity": 1, "raman_active": true, "kinetic_energy": "Ba 91%"}, {"frequency_cm-1": 98, "symmetry": "A1 (∥ c)", "relative_intensity": 7, "raman_active": true, "kinetic_energy": "O 67%, Ba 26%"}, {"frequency_cm-1": 117, "symmetry": "B1 (∥ a)", "relative_intensity": 21, "raman_active": true, "kinetic_energy": "O 40%, Ba 38%, Al 22%"}, {"frequency_cm-1": 121, "symmetry": "A2", "relative_intensity": null, "raman_active": true, "kinetic_energy": "O 46%, Ba 30%, Al 24%"}, {"frequency_cm-1": 133, "symmetry": "A2", "relative_intensity": null, "raman_active": true, "kinetic_energy": "Ba 68%, O 18%"}, {"frequency_cm-1": 137, "symmetry": "B2 (∥ b)", "relative_intensity": 22, "raman_active": true, "kinetic_energy": "Ba 43%, O 39%, Al 19%"}, {"frequency_cm-1": 142, "symmetry": "A1 (∥ c)", "relative_intensity": 10, "raman_active": true, "kinetic_energy": "O 55%, Ba 29%, Al 16%"}, {"frequency_cm-1": 234, "symmetry": "B2 (∥ b)", "relative_intensity": 0, "raman_active": true, "kinetic_energy": "O 80%, Al 17%"}, {"frequency_cm-1": 256, "symmetry": "A2", "relative_intensity": null, "raman_active": true, "kinetic_energy": "O 87%"}, {"frequency_cm-1": 269, "symmetry": "A1 (∥ c)", "relative_intensity": 2, "raman_active": true, "kinetic_energy": "O 92%"}, {"frequency_cm-1": 288, "symmetry": "B1 (∥ a)", "relative_intensity": 0, "raman_active": true, "kinetic_energy": "O 74%, Al 25%"}, {"frequency_cm-1": 304, "symmetry": "A2", "relative_intensity": null, "raman_active": true, "kinetic_energy": "Al 54%, O 45%"}, {"frequency_cm-1": 326, "symmetry": "B2 (∥ b)", "relative_intensity": 0, "raman_active": true, "kinetic_energy": "O 76%, Al 24%"}, {"frequency_cm-1": 350, "symmetry": "A1 (∥ c)", "relative_intensity": 3, "raman_active": true, "kinetic_energy": "O 97%"}, {"frequency_cm-1": 372, "symmetry": "B2 (∥ b)", "relative_intensity": 11, "raman_active": true, "kinetic_energy": "O 92%"}, {"frequency_cm-1": 395, "symmetry": "B1 (∥ a)", "relative_intensity": 47, "raman_active": true, "kinetic_energy": "O 64%, Al 35%"}, {"frequency_cm-1": 400, "symmetry": "A2", "relative_intensity": null, "raman_active": true, "kinetic_energy": "O 57%, Al 43%"}, {"frequency_cm-1": 412, "symmetry": "A1 (∥ c)", "relative_intensity": 9, "raman_active": true, "kinetic_energy": "O 89%"}, {"frequency_cm-1": 423, "symmetry": "B1 (∥ a)", "relative_intensity": 12, "raman_active": true, "kinetic_energy": "Al 50%, O 50%"}, {"frequency_cm-1": 431, "symmetry": "A1 (∥ c)", "relative_intensity": 24, "raman_active": true, "kinetic_energy": "O 59%, Al 41%"}, {"frequency_cm-1": 438, "symmetry": "B2 (∥ b)", "relative_intensity": 34, "raman_active": true, "kinetic_energy": "O 60%, Al 40%"}, {"frequency_cm-1": 453, "symmetry": "A2", "relative_intensity": null, "raman_active": true, "kinetic_energy": "O 72%, Al 28%"}, {"frequency_cm-1": 568, "symmetry": "B2 (∥ b)", "relative_intensity": 3, "raman_active": true, "kinetic_energy": "Al 60%, O 40%"}, {"frequency_cm-1": 575, "symmetry": "A1 (∥ c)", "relative_intensity": 3, "raman_active": true, "kinetic_energy": "Al 88%", "motion": "stretches Al–O"}, {"frequency_cm-1": 631, "symmetry": "A2", "relative_intensity": null, "raman_active": true, "kinetic_energy": "Al 77%, O 23%", "motion": "stretches Al–O"}, {"frequency_cm-1": 634, "symmetry": "A1 (∥ c)", "relative_intensity": 55, "raman_active": true, "kinetic_energy": "Al 76%, O 24%", "motion": "stretches Al–O"}, {"frequency_cm-1": 643, "symmetry": "B1 (∥ a)", "relative_intensity": 7, "raman_active": true, "kinetic_energy": "Al 68%, O 32%", "motion": "stretches Al–O"}, {"frequency_cm-1": 652, "symmetry": "B2 (∥ b)", "relative_intensity": 40, "raman_active": true, "kinetic_energy": "Al 65%, O 35%", "motion": "stretches Al–O"}, {"frequency_cm-1": 800, "symmetry": "B1 (∥ a)", "relative_intensity": 55, "raman_active": true, "kinetic_energy": "O 87%", "motion": "stretches Al–O"}, {"frequency_cm-1": 822, "symmetry": "A2", "relative_intensity": null, "raman_active": true, "kinetic_energy": "O 72%, Al 28%", "motion": "stretches Al–O"}, {"frequency_cm-1": 824, "symmetry": "A1 (∥ c)", "relative_intensity": 100, "raman_active": true, "kinetic_energy": "O 72%, Al 28%", "motion": "stretches Al–O"}, {"frequency_cm-1": 837, "symmetry": "B2 (∥ b)", "relative_intensity": 71, "raman_active": true, "kinetic_energy": "O 75%, Al 25%", "motion": "stretches Al–O"}, {"frequency_cm-1": 852, "symmetry": "B1 (∥ a)", "relative_intensity": 15, "raman_active": true, "kinetic_energy": "O 73%, Al 27%", "motion": "stretches Al–O"}, {"frequency_cm-1": 871, "symmetry": "B2 (∥ b)", "relative_intensity": 40, "raman_active": true, "kinetic_energy": "O 81%, Al 19%", "motion": "stretches Al–O"}, {"frequency_cm-1": 900, "symmetry": "B1 (∥ a)", "relative_intensity": 55, "raman_active": true, "kinetic_energy": "O 88%", "motion": "stretches Al–O"}, {"frequency_cm-1": 946, "symmetry": "A2", "relative_intensity": null, "raman_active": true, "kinetic_energy": "O 80%, Al 20%", "motion": "stretches Al–O"}]}, "structure": {"cell": {"a": 8.808, "b": 9.124, "c": 5.172}, "sites": [["Ba", "4b", 0.25, 0.003, 0], ["Al", "8c", 0.0546, 0.3303, 0.0111], ["O", "4a", 0, 0, 0.6385], ["O", "4b", 0.25, 0.3181, 0.066], ["O", "8c", 0.0252, 0.3191, 0.6759]], "relaxed_in": "r²SCAN", "starting_structure": "a calculated one from the Open Quantum Materials Database"}, "ground_state": {"method": "r²SCAN", "program": "dft", "energy_above_hull_meV_per_atom": 0, "magnetic_order": "none"}, "notes_on_the_results": {"notes": ["The Born charges, as means over directions and each element's atoms, are 2.62 for Ba, 2.50 for Al and −1.90 for O. A line's dipole needn't follow from the mean Born charges, since their principal values run from −2.51 to −1.47 for O."]}, "run_times": {"this_property": ["r²SCAN DFPT Γ-point phonons, permittivity and Born charges with their ground state (14 atoms, 48 k-points, further k-points of its own for the field's response): 25 s on 16 vCPUs (AMD EPYC)."]}}